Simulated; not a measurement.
{"material": "amorphous SiO₂/largely crystalline HfO₂ with an oxide layer of 75% Rb and 25% Nb", "family": "dipole layers between amorphous silica and largely crystalline hafnia", "design": {"dopant": "Nb", "codopant": "Rb", "share": 75}, "added_cations_1e14_per_cm2": {"Nb": 1.81, "Rb": 5.44}, "method": "Learned potentials made this structure. NEP89 quenched the two films, and PET-MAD relaxed them, and then, with every mass set to 25 u, melted the middle of the stack at 5000 K, held it at 3200 K for 4.5 ps, cooled it to 1400 K in 9 ps and then to 100 K, and relaxed it. r²SCAN at 500 eV (PAW, Γ point, dipole correction) then relaxed it for up to 12 steps, towards 0.12 eV/Å. Atoms tagged 0 stayed where the potentials put them, and those tagged 2 moved as one body. The undoped stacks' and crystalline oxides' values were calculated beforehand in the DFT code, with the same PAW files. A threshold shift is the vacuum step of a blank, which is the same stack with a layer of HfO₂, less this stack's.", "check_against_measurements": "This method missed its check: for six elements, differences between mean shifts were 0.32 V off, where 0.25 was allowed and predicting no change gives 0.44. That supports a large change's direction, and not its size. The other quantities are unchecked. No measured shift was compared for Nb. No measured shift was compared for Rb.", "limits": "There is no silicon channel, gate metal or fixed charge, and the layer was put at the interface by hand. The potentials have no explicit long-range electrostatics. PET-MAD's energies favour large dipoles more than r²SCAN's do, so it probably exaggerates differences between layers. The slab's free faces can set its gap. The melt's height is fixed by an assumed volume for each oxide, which the added thickness mostly repeats.", "note": "This is one small glass. Its step scatters from glass to glass by 0.6 to 1.2 V, depending on the layer, so only the mean of many is a prediction. A state's shares are as the DFT code divides it among the atoms, and another division would give other shares.", "zero_of_the_shifts": "The blank only adds HfO₂ to HfO₂, which should shift nothing, yet its vacuum step lies 0.26 ± 0.05 V from that of the stack with no layer, for an unknown cause. So the zero of these shifts is unsure by about that much, and those from the blank were mostly more negative than the measured ones.", "threshold_shift_of_all_cells_V": {"mean": -1.664, "standard_error": 0.115, "cells": 126, "mean_from_the_stack_with_no_layer": -1.396}, "r2SCAN": {"vacuum_step_hafnia_less_silica_eV": -1.382, "slab_gap_eV": 2.004, "highest_filled_state_shares": {"O": 0.94, "Si": 0.06, "Hf": 0.0, "Rb": 0.0, "Nb": 0.0}, "lowest_empty_state_shares": {"O": 0.31, "Si": 0.03, "Hf": 0.01, "Rb": 0.0, "Nb": 0.66}, "threshold_shift_V": 0.087, "largest_force_left_eV_per_angstrom": 0.077, "dopants": {"Nb": {"effective_coordination_number": 4.58, "oxygen_bond_angstrom": 1.917, "share_of_its_oxygens_on_Si": 0.5, "share_of_its_oxygens_on_Hf": 0.5}, "Rb": {"effective_coordination_number": 5.97, "oxygen_bond_angstrom": 2.936, "share_of_its_oxygens_on_Si": 0.67, "share_of_its_oxygens_on_Hf": 0.37}}, "Si_O_Si_bridges": 43, "oxygens_on_one_Si": 10, "O_O_bonds": 0}, "structure_from_the_learned_potentials": {"cell_angstrom": [10.5, 10.5, 30.0], "elements": "O O Si O O O O Si O O O Si O O O Si O Si Si O O O O O O O Si O Si Si O O O Si O O Si O Si O Si O O O O Si O O Si O Si O O O O Si O O Si O O Si Si O O Si Si O Si Si O O O O Hf O O O O O O O O O Hf Hf O Hf Hf O O Hf O Hf O O O Hf O Hf Hf O O O O O O Hf Hf O O O Hf Hf O O Hf O Hf O O Hf O O O Hf O O O O Hf Hf O Hf O O O Hf O O O O Hf Hf Rb O O Rb O O O O Nb O Rb Rb Nb Rb O Rb", "tags": "1000100110000110010010110010011010101111100110011111001110000100111100112212111222122212111221121121212122212211121212112222122111122211211121211111111111111111", "positions_angstrom": [[6.349, 9.372, 10.047], [10.329, 9.98, 5.716], [3.38, 1.358, 6.419], [6.757, 5.049, 8.613], [0.533, 9.344, 10.369], [6.169, 8.656, 5.916], [4.841, 9.188, 8.098], [2.72, 9.795, 12.984], [8.392, 3.459, 13.034], [3.032, 5.545, 5.491], [8.821, 7.913, 5.792], [7.364, 7.682, 6.46], [7.902, 3.769, 6.644], [7.948, 7.416, 10.501], [2.053, 2.973, 13.011], [0.332, 0.782, 6.535], [10.494, 8.426, 7.825], [4.044, 2.174, 9.432], [10.331, 9.633, 8.914], [9.469, 2.91, 8.64], [9.284, 4.438, 10.819], [4.723, 3.605, 9.24], [4.96, 5.948, 10.523], [6.66, 0.701, 8.023], [10.488, 4.592, 6.936], [1.016, 7.548, 5.526], [10.272, 3.514, 9.941], [3.54, 8.05, 6.154], [9.413, 3.357, 7.08], [5.746, 9.337, 13.636], [0.199, 4.114, 14.394], [0.295, 0.471, 8.138], [0.416, 2.374, 10.953], [10.304, 8.426, 6.194], [4.233, 9.243, 12.886], [1.853, 0.997, 6.099], [0.229, 9.114, 11.971], [2.131, 10.134, 14.456], [1.907, 2.096, 11.641], [9.476, 1.864, 14.746], [1.688, 3.45, 14.546], [9.912, 2.078, 6.212], [6.963, 6.157, 6.156], [5.481, 8.593, 15.08], [0.901, 4.575, 9.419], [3.625, 4.202, 6.257], [1.872, 6.428, 7.657], [1.71, 8.588, 12.448], [7.61, 8.584, 9.439], [4.848, 0.879, 10.011], [5.722, 4.758, 9.861], [2.374, 0.576, 12.018], [3.558, 1.579, 8.026], [3.666, 2.724, 5.568], [6.696, 4.071, 11.088], [5.682, 10.414, 8.921], [2.892, 2.563, 10.494], [4.324, 0.111, 5.952], [2.386, 6.914, 6.173], [5.187, 4.408, 6.625], [7.48, 7.823, 8.059], [8.013, 7.495, 12.089], [4.714, 9.126, 6.497], [2.556, 3.998, 7.481], [6.811, 8.248, 12.865], [9.227, 3.432, 14.427], [8.051, 4.509, 11.842], [10.377, 10.451, 12.863], [6.7, 4.818, 7.002], [1.29, 4.928, 7.893], [9.513, 8.108, 12.397], [8.793, 9.697, 9.392], [6.395, 5.746, 24.444], [1.145, 8.5, 22.684], [3.784, 4.794, 16.896], [1.137, 5.772, 22.492], [3.015, 7.139, 20.572], [3.828, 7.177, 17.125], [6.435, 1.642, 20.472], [4.649, 8.502, 22.672], [4.648, 0.526, 22.487], [6.395, 0.496, 24.44], [6.533, 9.636, 20.938], [2.893, 5.747, 24.438], [9.898, 9.62, 22.981], [8.143, 1.782, 24.077], [2.827, 4.28, 20.821], [8.144, 7.031, 24.074], [1.096, 0.088, 20.142], [8.141, 10.436, 18.888], [1.644, 2.055, 15.466], [4.645, 1.784, 24.071], [4.644, 3.25, 22.682], [2.995, 1.583, 17.332], [5.124, 9.262, 18.898], [9.895, 8.184, 24.509], [4.116, 1.607, 19.161], [8.521, 1.042, 20.431], [6.393, 8.187, 24.496], [4.598, 6.024, 20.434], [4.645, 7.036, 24.066], [10.386, 1.984, 20.057], [6.393, 2.937, 24.505], [7.0, 2.945, 18.1], [1.141, 3.247, 22.681], [9.892, 5.742, 24.444], [8.151, 8.496, 22.684], [7.307, 8.626, 19.328], [9.89, 4.366, 22.974], [9.892, 2.935, 24.502], [6.312, 4.441, 20.791], [9.849, 4.643, 20.791], [8.142, 5.712, 20.273], [2.891, 4.368, 22.974], [0.959, 8.692, 19.553], [2.898, 8.186, 24.495], [5.543, 3.054, 19.376], [9.898, 0.494, 24.453], [1.183, 3.839, 19.754], [6.373, 0.254, 13.691], [2.892, 2.936, 24.501], [2.898, 9.619, 22.97], [8.15, 0.521, 22.496], [4.646, 5.771, 22.489], [1.036, 5.713, 19.078], [1.143, 1.783, 24.073], [2.899, 0.495, 24.438], [8.365, 4.178, 15.549], [6.317, 6.97, 20.184], [9.783, 10.051, 20.949], [7.075, 4.544, 16.968], [6.395, 4.368, 22.976], [8.141, 3.243, 22.681], [1.142, 7.033, 24.073], [2.17, 3.452, 18.035], [7.969, 5.952, 12.616], [8.142, 5.771, 22.492], [1.066, 7.03, 20.503], [7.998, 5.595, 18.272], [2.94, 10.082, 20.87], [1.14, 0.524, 22.492], [8.925, 7.486, 20.034], [6.401, 9.619, 22.971], [4.826, 0.118, 20.35], [7.551, 1.17, 11.381], [3.975, 10.314, 16.76], [4.713, 4.907, 18.753], [7.229, 0.795, 16.263], [4.499, 2.954, 16.886], [1.594, 0.619, 18.303], [2.68, 4.544, 15.169], [5.522, 5.322, 16.055], [4.918, 8.658, 16.983], [10.089, 9.857, 15.733], [1.285, 8.145, 17.01], [3.261, 7.822, 9.935], [0.364, 0.501, 14.681], [4.711, 5.837, 13.255], [6.803, 8.292, 17.381], [8.374, 7.511, 15.38]]}, "structure_after_r2SCAN": {"cell_angstrom": [10.5, 10.5, 30.0], "elements": "O O Si O O O O Si O O O Si O O O Si O Si Si O O O O O O O Si O Si Si O O O Si O O Si O Si O Si O O O O Si O O Si O Si O O O O Si O O Si O O Si Si O O Si Si O Si Si O O O O Hf O O O O O O O O O Hf Hf O Hf Hf O O Hf O Hf O O O Hf O Hf Hf O O O O O O Hf Hf O O O Hf Hf O O Hf O Hf O O Hf O O O Hf O O O O Hf Hf O Hf O O O Hf O O O O Hf Hf Rb O O Rb O O O O Nb O Rb Rb Nb Rb O Rb", "tags": "1000100110000110010010110010011010101111100110011111001110000100111100112212111222122212111221121121212122212211121212112222122111122211211121211111111111111111", "positions_angstrom": [[6.347, 9.325, 10.056], [10.329, 9.98, 5.716], [3.38, 1.358, 6.419], [6.757, 5.049, 8.613], [0.59, 9.249, 10.304], [6.169, 8.656, 5.916], [4.841, 9.188, 8.098], [2.731, 9.639, 12.856], [8.317, 3.312, 13.013], [3.032, 5.545, 5.491], [8.821, 7.913, 5.792], [7.364, 7.682, 6.46], [7.902, 3.769, 6.644], [7.922, 7.333, 10.475], [1.925, 2.666, 13.008], [0.332, 0.782, 6.535], [10.494, 8.426, 7.825], [4.072, 2.161, 9.433], [10.331, 9.633, 8.914], [9.469, 2.91, 8.64], [9.362, 4.341, 10.887], [4.723, 3.605, 9.24], [5.021, 5.906, 10.57], [6.744, 0.619, 8.034], [10.488, 4.592, 6.936], [1.016, 7.548, 5.526], [10.306, 3.454, 9.931], [3.54, 8.05, 6.154], [9.413, 3.357, 7.08], [5.704, 9.163, 13.599], [0.103, 3.883, 14.393], [0.295, 0.471, 8.138], [0.446, 2.23, 10.835], [10.304, 8.426, 6.194], [4.241, 9.078, 12.759], [1.853, 0.997, 6.099], [0.254, 8.955, 11.884], [2.142, 10.013, 14.312], [1.899, 1.915, 11.568], [9.412, 1.584, 14.608], [1.581, 3.186, 14.522], [9.912, 2.078, 6.212], [6.963, 6.157, 6.156], [5.344, 8.356, 14.984], [0.915, 4.541, 9.415], [3.625, 4.202, 6.257], [1.872, 6.428, 7.657], [1.723, 8.408, 12.366], [7.618, 8.547, 9.456], [4.904, 0.876, 9.981], [5.754, 4.721, 9.868], [2.402, 0.384, 11.84], [3.558, 1.579, 8.026], [3.666, 2.724, 5.568], [6.743, 3.97, 11.024], [5.724, 10.382, 8.918], [2.942, 2.514, 10.534], [4.324, 0.111, 5.952], [2.386, 6.914, 6.173], [5.187, 4.408, 6.625], [7.48, 7.823, 8.059], [8.024, 7.374, 12.062], [4.714, 9.126, 6.497], [2.556, 3.998, 7.481], [6.847, 8.137, 12.86], [9.147, 3.163, 14.397], [8.067, 4.395, 11.831], [10.4, 10.304, 12.738], [6.7, 4.818, 7.002], [1.29, 4.928, 7.893], [9.551, 7.943, 12.317], [8.811, 9.655, 9.458], [6.122, 5.47, 24.352], [0.872, 8.224, 22.592], [3.693, 4.627, 16.816], [0.864, 5.496, 22.4], [2.741, 6.853, 20.48], [3.675, 6.868, 16.96], [6.133, 1.344, 20.404], [4.376, 8.226, 22.58], [4.374, 0.251, 22.395], [6.122, 0.22, 24.348], [6.27, 9.354, 20.852], [2.62, 5.472, 24.346], [9.625, 9.344, 22.889], [7.87, 1.507, 23.985], [2.539, 4.007, 20.726], [7.871, 6.756, 23.982], [0.832, -0.203, 20.036], [7.89, 10.153, 18.819], [1.522, 1.81, 15.453], [4.372, 1.509, 23.979], [4.371, 2.975, 22.59], [2.811, 1.35, 17.31], [4.864, 8.959, 18.811], [9.622, 7.909, 24.417], [3.84, 1.33, 19.133], [8.245, 0.789, 20.337], [6.12, 7.911, 24.404], [4.349, 5.768, 20.364], [4.372, 6.761, 23.974], [10.134, 1.708, 19.925], [6.12, 2.661, 24.413], [6.903, 2.565, 18.158], [0.868, 2.972, 22.589], [9.619, 5.467, 24.352], [7.878, 8.221, 22.592], [7.059, 8.346, 19.265], [9.617, 4.091, 22.882], [9.618, 2.659, 24.41], [6.052, 4.162, 20.701], [9.581, 4.371, 20.691], [7.856, 5.404, 20.173], [2.618, 4.092, 22.882], [0.68, 8.399, 19.481], [2.625, 7.91, 24.403], [5.298, 2.757, 19.26], [9.625, 0.218, 24.361], [0.923, 3.566, 19.632], [6.287, 0.096, 13.729], [2.619, 2.66, 24.409], [2.625, 9.343, 22.878], [7.877, 0.245, 22.404], [4.373, 5.496, 22.396], [0.764, 5.443, 18.965], [0.87, 1.507, 23.981], [2.626, 0.219, 24.346], [8.263, 3.801, 15.565], [6.066, 6.698, 20.112], [9.511, 9.8, 20.854], [6.873, 4.083, 16.904], [6.122, 4.092, 22.884], [7.868, 2.968, 22.589], [0.869, 6.758, 23.981], [1.962, 3.172, 17.951], [7.976, 5.835, 12.599], [7.869, 5.495, 22.4], [0.792, 6.727, 20.421], [7.693, 5.255, 18.161], [2.664, 9.799, 20.781], [0.867, 0.249, 22.4], [8.652, 7.171, 19.909], [6.128, 9.344, 22.878], [4.556, -0.172, 20.274], [7.524, 1.029, 11.488], [3.827, 10.073, 16.679], [4.479, 4.665, 18.7], [7.31, 0.434, 16.237], [4.461, 2.739, 17.018], [1.412, 0.322, 18.198], [2.606, 4.261, 15.11], [5.417, 5.006, 15.933], [4.739, 8.42, 16.889], [10.061, 9.537, 15.557], [1.113, 7.828, 16.969], [3.331, 7.776, 9.911], [0.336, 0.255, 14.584], [4.543, 5.78, 13.243], [6.61, 8.081, 17.294], [8.201, 7.049, 15.429]]}, "run_times": ["melt and quench of 2 cells with the learned potential PET-MAD, 64 runs (160 atoms): 2,134 to 6,205 s each on 4 vCPUs (AMD EPYC, Intel Xeon).", "r²SCAN relaxation, 126 runs (160 atoms): 122 to 906 s each on 16 vCPUs (AMD EPYC, Intel Xeon).", "HSE06 single point, 4 runs (160 atoms): 405 to 897 s each on 16 vCPUs (AMD EPYC, Intel Xeon)."]}